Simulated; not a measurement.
{"material": "amorphous SiO₂/largely crystalline HfO₂ with an oxide layer of 75% Ra and 25% Y", "family": "dipole layers between amorphous silica and largely crystalline hafnia", "design": {"dopant": "Ra", "codopant": "Y", "share": 25}, "added_cations_1e14_per_cm2": {"Ra": 5.44, "Y": 1.81}, "method": "Learned potentials made this structure. NEP89 quenched the two films, and PET-MAD relaxed them, and then, with every mass set to 25 u, melted the middle of the stack at 5000 K, held it at 3200 K for 4.5 ps, cooled it to 1400 K in 9 ps and then to 100 K, and relaxed it. r²SCAN at 500 eV (PAW, Γ point, dipole correction) then relaxed it for up to 12 steps, towards 0.12 eV/Å. Atoms tagged 0 stayed where the potentials put them, and those tagged 2 moved as one body. The undoped stacks' and crystalline oxides' values were calculated beforehand in the DFT code, with the same PAW files. A threshold shift is the vacuum step of a blank, which is the same stack with a layer of HfO₂, less this stack's.", "check_against_measurements": "This method missed its check: for six elements, differences between mean shifts were 0.32 V off, where 0.25 was allowed and predicting no change gives 0.44. That supports a large change's direction, and not its size. The other quantities are unchecked. No measured shift was compared for Ra. Measured with Y alone, in other stacks: −0.14 V for 0.1 nm of its oxide, and −0.22 V for 0.7 nm (Zheng et al., IEEE Transactions on Electron Devices, 2022).", "limits": "There is no silicon channel, gate metal or fixed charge, and the layer was put at the interface by hand. The potentials have no explicit long-range electrostatics. PET-MAD's energies favour large dipoles more than r²SCAN's do, so it probably exaggerates differences between layers. The slab's free faces can set its gap. The melt's height is fixed by an assumed volume for each oxide, which the added thickness mostly repeats.", "note": "This is one small glass. Its step scatters from glass to glass by 0.6 to 1.2 V, depending on the layer, so only the mean of many is a prediction. A state's shares are as the DFT code divides it among the atoms, and another division would give other shares.", "zero_of_the_shifts": "The blank only adds HfO₂ to HfO₂, which should shift nothing, yet its vacuum step lies 0.26 ± 0.05 V from that of the stack with no layer, for an unknown cause. So the zero of these shifts is unsure by about that much, and those from the blank were mostly more negative than the measured ones.", "threshold_shift_of_all_cells_V": {"mean": -0.952, "standard_error": 0.089, "cells": 128, "mean_from_the_stack_with_no_layer": -0.687}, "r2SCAN": {"vacuum_step_hafnia_less_silica_eV": -1.856, "slab_gap_eV": 3.571, "highest_filled_state_shares": {"Si": 0.04, "O": 0.91, "Hf": 0.0, "Ra": 0.05, "Y": 0.0}, "lowest_empty_state_shares": {"Si": 0.0, "O": 0.4, "Hf": 0.6, "Ra": 0.0, "Y": 0.0}, "threshold_shift_V": 0.162, "largest_force_left_eV_per_angstrom": 0.1, "dopants": {"Ra": {"effective_coordination_number": 5.59, "oxygen_bond_angstrom": 2.79, "share_of_its_oxygens_on_Si": 0.47, "share_of_its_oxygens_on_Hf": 0.53}, "Y": {"effective_coordination_number": 4.95, "oxygen_bond_angstrom": 2.234, "share_of_its_oxygens_on_Si": 0.56, "share_of_its_oxygens_on_Hf": 0.44}}, "Si_O_Si_bridges": 44, "oxygens_on_one_Si": 8, "O_O_bonds": 0}, "structure_from_the_learned_potentials": {"cell_angstrom": [10.5, 10.5, 30.0], "elements": "Si O O O O O Si O O O O O Si Si O Si O O O Si O O O Si O Si Si Si O O Si Si O Si Si Si O O O Si Si O Si O O Si O O O O O Si O Si O O O O Si O Si O Si O O O O O O O O O O O O O O O Hf Hf O O O O O Hf Hf Hf Hf O O O O O O O Hf O Hf Hf O Hf O Hf Hf O O O O O Hf O O O O O O Hf O O O Hf O O Hf Hf O Hf O O Hf O Hf Hf O Hf O O O O O O Hf Hf Ra O O Ra Ra O O O Y O Ra Ra O Ra O O Y", "tags": "11011111001111111000010010000111011000100000100000101010101000101110011111122212122121211121221121222221222111211212211212111112221221221112221111111111111111111", "positions_angstrom": [[0.671, 1.674, 11.598], [1.092, 5.578, 13.138], [5.498, 1.942, 7.872], [4.32, 9.94, 11.062], [10.227, 1.767, 10.312], [3.86, 7.618, 10.057], [2.564, 6.801, 9.523], [10.042, 3.792, 13.864], [8.62, 5.064, 6.773], [3.021, 6.167, 8.079], [3.614, 6.094, 13.235], [7.072, 4.456, 11.088], [5.017, 8.552, 10.64], [6.446, 3.299, 12.042], [1.936, 8.003, 12.667], [4.873, 5.14, 13.561], [8.037, 6.794, 11.764], [2.45, 4.68, 5.87], [6.457, 4.384, 8.102], [3.416, 8.642, 6.334], [3.221, 0.674, 7.512], [8.328, 5.867, 9.289], [1.993, 8.897, 7.13], [6.089, 3.212, 7.05], [9.688, 4.83, 11.359], [8.752, 9.887, 7.395], [2.376, 6.126, 6.564], [6.188, 8.374, 7.885], [5.011, 3.895, 6.047], [3.766, 1.729, 9.996], [2.252, 6.498, 12.397], [3.53, 0.831, 11.313], [9.232, 0.253, 6.095], [8.28, 5.471, 10.848], [0.22, 4.383, 12.492], [0.744, 7.982, 7.656], [3.233, 3.182, 7.865], [9.786, 8.64, 7.567], [1.183, 7.613, 9.195], [7.53, 5.58, 7.889], [8.826, 3.444, 6.674], [0.48, 1.343, 7.713], [0.002, 1.269, 6.153], [3.533, 9.895, 5.303], [2.249, 5.911, 10.858], [3.462, 3.5, 6.266], [7.404, 2.807, 6.202], [4.726, 8.61, 7.267], [8.807, 0.345, 8.714], [3.287, 2.171, 5.359], [6.204, 6.068, 13.603], [3.953, 1.818, 8.414], [9.192, 1.86, 15.322], [2.821, 0.724, 5.906], [5.777, 8.116, 12.027], [9.991, 2.781, 5.746], [4.936, 3.926, 12.492], [9.069, 2.975, 8.216], [6.982, 7.323, 12.871], [6.768, 6.92, 7.466], [9.789, 1.638, 8.773], [0.836, 6.633, 6.726], [10.403, 2.238, 14.322], [7.237, 9.408, 7.221], [3.876, 1.237, 12.831], [10.299, 1.269, 12.948], [1.886, 0.643, 11.382], [3.229, 7.18, 5.653], [1.272, 0.677, 5.392], [7.268, 3.211, 13.45], [6.319, 1.892, 11.357], [6.152, 8.65, 9.493], [0.886, 1.918, 20.558], [7.644, 5.0, 16.937], [9.745, 1.236, 18.511], [10.074, 5.324, 24.648], [2.017, 5.33, 24.687], [7.585, 3.582, 22.879], [5.288, 0.407, 16.799], [0.869, 0.075, 24.267], [9.303, 8.68, 20.931], [10.112, 3.574, 22.69], [2.018, 8.824, 24.687], [7.074, 8.993, 17.647], [4.819, 5.336, 24.628], [10.123, 0.29, 20.392], [3.45, 8.829, 23.152], [10.286, 3.509, 20.673], [2.565, 5.44, 19.166], [3.84, 7.066, 18.762], [4.82, 1.836, 24.63], [9.228, 3.69, 18.928], [10.111, 7.076, 22.691], [4.86, 7.081, 22.67], [1.681, 4.892, 17.511], [3.67, 1.753, 21.046], [8.702, 5.332, 23.175], [1.738, 8.556, 16.748], [8.702, 1.832, 23.174], [0.87, 7.077, 24.269], [7.587, 7.084, 22.879], [6.11, 0.084, 24.262], [4.819, 8.833, 24.626], [2.455, 8.767, 18.559], [0.871, 3.576, 24.269], [2.331, 0.076, 22.869], [4.859, 3.579, 22.674], [3.519, 8.784, 20.937], [5.956, 1.504, 20.001], [3.98, 5.374, 20.948], [6.112, 3.583, 24.262], [5.759, 1.597, 15.126], [6.067, 8.948, 20.665], [7.259, 5.334, 24.692], [4.129, 10.129, 18.57], [2.334, 3.579, 22.872], [10.074, 8.832, 24.646], [7.647, 8.545, 19.486], [6.663, 3.832, 19.625], [2.021, 1.825, 24.686], [7.048, 1.56, 17.34], [6.112, 7.084, 24.259], [6.516, 6.678, 19.502], [8.954, 5.369, 20.986], [4.867, 7.234, 20.562], [7.904, 5.236, 18.898], [3.557, 1.254, 16.372], [3.451, 1.829, 23.155], [7.262, 1.835, 24.697], [7.583, 0.085, 22.88], [4.878, 3.332, 20.483], [7.259, 8.835, 24.692], [3.45, 5.331, 23.154], [4.692, 0.045, 20.525], [2.331, 7.079, 22.867], [8.701, 8.835, 23.173], [9.092, 7.01, 18.859], [8.825, 1.983, 21.062], [1.357, 7.237, 19.358], [4.858, 0.082, 22.673], [10.079, 1.826, 24.643], [10.11, 0.072, 22.688], [10.296, 6.884, 20.567], [7.826, 1.963, 19.169], [7.025, 0.276, 13.045], [1.403, 2.139, 14.905], [7.625, 8.188, 14.033], [0.258, 6.218, 16.074], [9.216, 10.114, 16.672], [1.089, 9.942, 19.33], [3.662, 3.714, 18.998], [1.189, 3.192, 11.932], [3.78, 2.487, 14.585], [8.137, 10.462, 19.662], [5.788, 7.09, 16.367], [1.689, 2.167, 17.884], [5.032, 9.417, 15.606], [2.691, 9.62, 14.39], [4.76, 4.453, 15.028], [1.077, 5.064, 20.519], [7.266, 3.139, 15.587]]}, "structure_after_r2SCAN": {"cell_angstrom": [10.5, 10.5, 30.0], "elements": "Si O O O O O Si O O O O O Si Si O Si O O O Si O O O Si O Si Si Si O O Si Si O Si Si Si O O O Si Si O Si O O Si O O O O O Si O Si O O O O Si O Si O Si O O O O O O O O O O O O O O O Hf Hf O O O O O Hf Hf Hf Hf O O O O O O O Hf O Hf Hf O Hf O Hf Hf O O O O O Hf O O O O O O Hf O O O Hf O O Hf Hf O Hf O O Hf O Hf Hf O Hf O O O O O O Hf Hf Ra O O Ra Ra O O O Y O Ra Ra O Ra O O Y", "tags": "11011111001111111000010010000111011000100000100000101010101000101110011111122212122121211121221121222221222111211212211212111112221221221112221111111111111111111", "positions_angstrom": [[0.658, 1.561, 11.56], [1.094, 5.446, 13.119], [5.498, 1.942, 7.872], [4.325, 9.864, 11.05], [10.251, 1.801, 10.278], [3.84, 7.535, 10.071], [2.536, 6.746, 9.529], [9.91, 3.669, 13.704], [8.62, 5.064, 6.773], [3.021, 6.167, 8.079], [3.611, 5.945, 13.146], [7.255, 4.274, 10.94], [5.0, 8.463, 10.631], [6.43, 3.159, 11.789], [1.927, 7.868, 12.474], [4.888, 4.968, 13.335], [8.092, 6.632, 11.804], [2.45, 4.68, 5.87], [6.457, 4.384, 8.102], [3.416, 8.642, 6.334], [3.221, 0.674, 7.512], [8.353, 5.896, 9.262], [1.993, 8.897, 7.13], [6.089, 3.212, 7.05], [9.828, 4.781, 11.218], [8.752, 9.887, 7.395], [2.376, 6.126, 6.564], [6.188, 8.374, 7.885], [5.011, 3.895, 6.047], [3.685, 1.662, 9.971], [2.245, 6.352, 12.331], [3.46, 0.722, 11.255], [9.232, 0.253, 6.095], [8.374, 5.387, 10.794], [0.247, 4.263, 12.418], [0.744, 7.982, 7.656], [3.233, 3.182, 7.865], [9.786, 8.64, 7.567], [1.178, 7.595, 9.192], [7.53, 5.58, 7.889], [8.826, 3.444, 6.674], [0.48, 1.343, 7.713], [0.002, 1.269, 6.153], [3.533, 9.895, 5.303], [2.231, 5.761, 10.788], [3.462, 3.5, 6.266], [7.404, 2.807, 6.202], [4.726, 8.61, 7.267], [8.807, 0.345, 8.714], [3.287, 2.171, 5.359], [6.19, 5.937, 13.535], [3.953, 1.818, 8.414], [8.959, 1.685, 15.132], [2.821, 0.724, 5.906], [5.816, 7.986, 11.961], [9.991, 2.781, 5.746], [4.973, 3.939, 12.107], [9.069, 2.975, 8.216], [6.986, 7.197, 12.846], [6.768, 6.92, 7.466], [9.789, 1.638, 8.773], [0.836, 6.633, 6.726], [10.187, 2.1, 14.185], [7.237, 9.408, 7.221], [3.756, 1.188, 12.749], [10.196, 1.126, 12.82], [1.816, 0.472, 11.298], [3.229, 7.18, 5.653], [1.272, 0.677, 5.392], [7.111, 2.972, 13.26], [6.261, 1.784, 11.054], [6.129, 8.619, 9.483], [0.427, 1.62, 20.342], [7.281, 4.796, 16.681], [9.305, 0.928, 18.306], [9.614, 5.011, 24.356], [1.557, 5.017, 24.395], [7.125, 3.268, 22.587], [4.976, 0.065, 16.564], [0.409, -0.239, 23.976], [8.806, 8.365, 20.682], [9.651, 3.26, 22.398], [1.558, 8.51, 24.395], [6.495, 8.817, 17.408], [4.358, 5.023, 24.337], [9.672, -0.004, 20.105], [2.989, 8.515, 22.86], [9.816, 3.192, 20.378], [2.049, 5.149, 18.861], [3.349, 6.76, 18.451], [4.36, 1.522, 24.338], [8.742, 3.378, 18.654], [9.651, 6.762, 22.399], [4.4, 6.767, 22.378], [1.179, 4.653, 17.226], [3.221, 1.443, 20.764], [8.242, 5.018, 22.883], [1.155, 8.355, 16.499], [8.241, 1.518, 22.882], [0.409, 6.763, 23.977], [7.127, 6.77, 22.587], [5.65, -0.229, 23.97], [4.358, 8.52, 24.334], [1.954, 8.47, 18.27], [0.41, 3.262, 23.977], [1.871, -0.237, 22.577], [4.399, 3.266, 22.382], [3.054, 8.468, 20.676], [5.444, 1.187, 19.601], [3.506, 5.065, 20.675], [5.651, 3.269, 23.97], [5.462, 1.352, 14.958], [5.583, 8.64, 20.381], [6.798, 5.02, 24.4], [3.637, 9.77, 18.299], [1.873, 3.266, 22.58], [9.614, 8.519, 24.354], [7.15, 8.278, 19.185], [6.173, 3.538, 19.327], [1.56, 1.512, 24.395], [6.76, 1.238, 17.058], [5.651, 6.77, 23.967], [6.026, 6.397, 19.182], [8.467, 5.066, 20.704], [4.378, 6.92, 20.25], [7.438, 4.944, 18.643], [3.298, 1.055, 16.264], [2.99, 1.515, 22.863], [6.801, 1.522, 24.405], [7.123, -0.228, 22.588], [4.389, 3.026, 20.162], [6.798, 8.522, 24.401], [2.989, 5.018, 22.862], [4.22, -0.269, 20.208], [1.87, 6.765, 22.576], [8.241, 8.521, 22.881], [8.616, 6.741, 18.583], [8.346, 1.693, 20.801], [0.901, 6.957, 19.14], [4.398, -0.232, 22.382], [9.618, 1.512, 24.351], [9.649, -0.241, 22.396], [9.808, 6.596, 20.273], [7.379, 1.654, 18.886], [6.672, 0.143, 12.886], [1.167, 1.968, 14.806], [7.614, 8.104, 13.992], [-0.385, 5.946, 15.786], [8.794, 9.805, 16.356], [0.648, 9.642, 19.108], [3.194, 3.44, 18.694], [1.238, 3.045, 11.955], [3.531, 2.324, 14.546], [7.673, 10.16, 19.423], [5.226, 6.788, 16.171], [1.267, 1.828, 17.639], [4.579, 9.168, 15.315], [2.199, 9.58, 14.234], [4.755, 4.185, 14.762], [0.577, 4.756, 20.224], [6.961, 2.895, 15.385]]}, "run_times": ["melt and quench of 2 cells with the learned potential PET-MAD, 64 runs (161 atoms): 4,298 to 8,013 s each on 4 vCPUs (AMD EPYC).", "r²SCAN relaxation, 128 runs (161 atoms): 317 to 2,439 s each on 16 vCPUs (AMD EPYC, Intel Xeon).", "HSE06 single point, 4 runs (161 atoms): 705 to 939 s each on 16 vCPUs (AMD EPYC, Intel Xeon)."]}